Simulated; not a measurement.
{"conductor": "Cu (fcc)", "boundary": "Σ33 (225)[1-10] symmetric tilt boundary", "disorientation_deg": 59.0, "series": ["The resistance of grain boundaries in Cu (fcc): symmetric tilt about [1-10]", "The resistance of the Σ33 (225)[1-10] symmetric tilt boundary in cubic conductors"], "method": "Landauer transmission at zero bias between two semi-infinite perfect crystals, from plane-wave PAW DFT in our DFT code, in r²SCAN, PBEsol and LAK (the meta-GGA of Lebeda, Aschebrock and Kümmel), all on one structure. The junction's potential comes from a slab of 198 atoms, with about 15 Å or more of each crystal, k-points that span 38 Å or more, a Gaussian smearing of 0.1 eV and no search for lower electronic states. Each crystal's potential comes from a bulk run of its own. The plane waves fade out smoothly around 450 eV in r²SCAN, 360 eV in PBEsol and 570 eV in LAK. The conductance per area, G, is averaged over the electrons' energies at 300 K, with the atoms at rest, and is summed over 899 inequivalent k-points in r²SCAN, which the program refined. With G₁ and G₂ the perfect crystals' ballistic conductances, the specific resistance is 1/G − (1/G₁ + 1/G₂)/2, a formula that takes the arriving electrons' directions to be randomised. 1 fΩ m² is 10⁻¹⁵ Ω m². In r²SCAN, PBEsol and LAK we left out the program's second self-consistent run, at 300 K and on refined k-points.", "structure_found_by": "The clean boundary is flat, ordered and at 0 K. 362 trials on interatomic potentials, ranked by the learned potential PET-MAD, proposed its forms. r²SCAN relaxed the best in a periodic bicrystal, whose boundaries are about 20 Å apart, and this is the lowest that ended soundly, or the simplest that ties with it. It was then set between two perfect crystals at r²SCAN's lattice, which were held at the offset of that bicrystal's grains, and r²SCAN relaxed the 32 Å between them again, in a slab with about 7 Å or more of each.", "tests": "On 15 ordered grain boundaries in 11 conductors, 25 Å of each crystal in the slab changed the resistance by at most 0.5%. Relaxing a region about 10 Å thicker around each of those boundaries changed its resistance by at most 2%. As a second code, SIESTA with TBtrans repeated 200 of our smaller ordered boundaries in PBEsol, on the same structures and by the same formula. Of those, 95 had a guest, and 183 were drawn at random. It gave no result on 2 more. Our DFT code's whole resistance differed from SIESTA's by a median 1.3%, and by at most 20%.", "lab_check": "This method missed its lab check. As a share of what measured polycrystals show for each boundary crossed, which is itself uncertain by up to twofold, the median resistance of clean coincidence boundaries was about 90% in Al, 20% in Cu and 20% in Ni. Against less certain measurements it was about 50% in Au and 80% in Mo. Aluminium's coherent twin resisted 9 times as much as in its one measurement, in each of two programs. Earlier studies by this method missed too, as real boundaries in bulk metals resisted more than the calculated ones.", "doubts": ["Some of these results are doubtful; see the notes after them."], "results": {"r²SCAN": {"specific_resistance_fOhm_m2": 0.0874, "conductance_per_fOhm_m2": 1.031, "perfect_crystal's_ballistic_conductance_per_fOhm_m2": 1.13, "percent_of_channels_reflected": 9.01, "program's_estimate_of_the_k_sum's_error_in_the_conductance_percent": 0.3}, "PBEsol": {"specific_resistance_fOhm_m2": 0.0869, "conductance_per_fOhm_m2": 1.033, "perfect_crystal's_ballistic_conductance_per_fOhm_m2": 1.13, "percent_of_channels_reflected": 8.98, "program's_estimate_of_the_k_sum's_error_in_the_conductance_percent": 0.2}, "LAK": {"specific_resistance_fOhm_m2": 0.0902, "conductance_per_fOhm_m2": 1.026, "perfect_crystal's_ballistic_conductance_per_fOhm_m2": 1.13, "percent_of_channels_reflected": 9.25, "program's_estimate_of_the_k_sum's_error_in_the_conductance_percent": 0.3}}, "range_across_methods_as_percent_of_their_mean": 3.7, "resistivity_that_one_such_boundary_across_a_line_every_10_nm_would_add_uOhm_cm": {"r²SCAN": 0.874, "PBEsol": 0.869, "LAK": 0.902}, "the_boundary": {"about": "In r²SCAN, for the clean boundary in the periodic bicrystal. A bond joins atoms within 3.05 Å. An atom is disturbed if its neighbours lie, as a root mean square, over a tenth of the shortest bond from their places in either grain. The grains are distorted even in their middles, so the bicrystal's two boundaries interact. ", "lattice_constants_A": [3.576, 3.576, 3.576], "energy_J_m2": 0.598, "excess_volume_A3_per_A2": 0.1, "repeat's_area_A2": 36.7, "the_boundary's_plane_is": "no mirror or glide plane", "disturbed_atoms_per_nm2": 49.0, "net_bonds_missing_per_nm2": 8.2, "shortest_distances_A": {"bicrystal": {"Cu–Cu": 2.36}, "bulk": {"Cu–Cu": 2.53}}}, "its_electrons": {"method": "r²SCAN", "percent_reflected_at_0.15_eV_below_the_Fermi_level_at_it_and_0.15_eV_above": [8.0, 9.0, 10], "least_and_most_Bader_charge_e": {"between_the_crystals": {"Cu": [-0.02, 0.02]}, "in_the_lower_crystal": {"Cu": 0.0}}}, "structure": {"repeat_in_the_plane_A": [[2.5284, 0.0, 0.0], [0.0, 14.5244, 0.0]], "lower_crystal": {"fills_the_heights_below_A": 4.037, "vectors_A": [[-2.5284, 0.0, 0.0], [0.0, -14.5244, 0.0], [1.2642, 4.1813, 0.3112]], "atoms_A": [["Cu", 0.632, 8.823, 10.105]]}, "atoms_between_A": [["Cu", 1.896, 1.999, 4.185], ["Cu", 0.632, 6.183, 4.498], ["Cu", 1.896, 10.365, 4.822], ["Cu", 0.632, 0.018, 5.129], ["Cu", 1.896, 4.2, 5.432], ["Cu", 0.632, 8.388, 5.751], ["Cu", 1.896, 12.564, 6.066], ["Cu", 0.632, 2.217, 6.361], ["Cu", 1.896, 6.405, 6.67], ["Cu", 0.632, 10.59, 7.008], ["Cu", 1.896, 0.239, 7.309], ["Cu", 0.632, 4.422, 7.601], ["Cu", 1.896, 8.614, 7.929], ["Cu", 0.632, 12.79, 8.253], ["Cu", 1.896, 2.44, 8.537], ["Cu", 0.632, 6.63, 8.838], ["Cu", 1.896, 10.82, 9.198], ["Cu", 0.632, 0.465, 9.492], ["Cu", 1.896, 4.643, 9.769], ["Cu", 0.632, 8.841, 10.107], ["Cu", 1.896, 13.017, 10.443], ["Cu", 0.632, 2.661, 10.712], ["Cu", 1.896, 6.851, 10.998], ["Cu", 0.632, 11.048, 11.395], ["Cu", 1.896, 0.686, 11.679], ["Cu", 0.632, 4.862, 11.936], ["Cu", 1.896, 9.067, 12.28], ["Cu", 0.632, 13.243, 12.639], ["Cu", 1.896, 2.88, 12.888], ["Cu", 0.632, 7.07, 13.148], ["Cu", 1.896, 11.282, 13.605], ["Cu", 0.632, 0.912, 13.876], ["Cu", 1.896, 5.082, 14.104], ["Cu", 0.632, 9.297, 14.439], ["Cu", 1.896, 13.474, 14.837], ["Cu", 0.632, 3.103, 15.058], ["Cu", 1.896, 7.289, 15.276], ["Cu", 0.632, 11.521, 15.835], ["Cu", 1.896, 1.139, 16.089], ["Cu", 0.632, 5.302, 16.281], ["Cu", 1.896, 9.521, 16.578], ["Cu", 0.632, 13.705, 17.032], ["Cu", 1.896, 3.334, 17.217], ["Cu", 0.632, 7.503, 17.385], ["Cu", 1.896, 11.766, 18.131], ["Cu", 0.632, 1.365, 18.339], ["Cu", 1.896, 5.524, 18.489], ["Cu", 0.632, 9.644, 18.692], ["Cu", 0.632, 13.606, 19.464], ["Cu", 1.896, 3.207, 19.611], ["Cu", 0.632, 7.371, 19.745], ["Cu", 0.632, 11.391, 20.478], ["Cu", 1.896, 0.93, 20.578], ["Cu", 0.632, 5.078, 20.666], ["Cu", 1.896, 9.268, 20.8], ["Cu", 1.896, 13.211, 21.686], ["Cu", 0.632, 2.781, 21.748], ["Cu", 1.896, 6.947, 21.819], ["Cu", 1.896, 10.98, 22.754], ["Cu", 0.632, 0.529, 22.805], ["Cu", 1.896, 4.658, 22.815], ["Cu", 0.632, 8.856, 22.872], ["Cu", 0.632, 6.543, 23.901], ["Cu", 1.896, 2.395, 23.912], ["Cu", 0.632, 12.81, 23.923], ["Cu", 1.896, 8.465, 24.912], ["Cu", 0.632, 4.286, 24.964], ["Cu", 1.896, 0.153, 25.018], ["Cu", 0.632, 10.573, 25.037], ["Cu", 1.896, 6.198, 26.003], ["Cu", 0.632, 2.05, 26.086], ["Cu", 1.896, 12.439, 26.161], ["Cu", 0.632, 8.152, 26.951], ["Cu", 1.896, 3.972, 27.118], ["Cu", 0.632, 14.347, 27.225], ["Cu", 1.896, 10.225, 27.352], ["Cu", 0.632, 5.922, 28.119], ["Cu", 1.896, 1.755, 28.264], ["Cu", 0.632, 12.135, 28.402], ["Cu", 1.896, 7.915, 29.018], ["Cu", 0.632, 3.71, 29.273], ["Cu", 1.896, 14.072, 29.433], ["Cu", 0.632, 9.945, 29.647], ["Cu", 1.896, 5.692, 30.241], ["Cu", 0.632, 1.505, 30.442], ["Cu", 1.896, 11.882, 30.64], ["Cu", 0.632, 7.698, 31.123], ["Cu", 1.896, 3.481, 31.428], ["Cu", 0.632, 13.834, 31.64], ["Cu", 1.896, 9.696, 31.901], ["Cu", 0.632, 5.475, 32.371], ["Cu", 1.896, 1.279, 32.62], ["Cu", 0.632, 11.647, 32.865], ["Cu", 1.896, 7.477, 33.261], ["Cu", 0.632, 3.264, 33.585], ["Cu", 1.896, 13.61, 33.841], ["Cu", 0.632, 9.461, 34.128], ["Cu", 1.896, 5.259, 34.51], ["Cu", 0.632, 1.065, 34.793], ["Cu", 1.896, 11.423, 35.079], ["Cu", 0.632, 7.252, 35.421], ["Cu", 1.896, 3.052, 35.744]], "upper_crystal": {"fills_the_heights_above_A": 35.879, "vectors_A": [[2.5284, 0.0, 0.0], [0.0, 14.5244, 0.0], [-1.2642, -4.1813, 0.3112]], "atoms_A": [["Cu", 1.896, 5.701, 30.122]]}}, "notes_on_the_results": {"doubts": ["Its disturbed atoms lie in separate layers, or spread over more than 9 Å, so it may include a fault beside the named boundary, and its values are those of the whole.", "The bicrystal in which it was searched was distorted even in its grains' middles, so thicker grains may have another form."]}, "run_times": ["r²SCAN relaxation between two leads, in our DFT code (146 atoms): 938 s on 32 vCPUs (Intel Xeon).", "r²SCAN transmission in our DFT code (198 atoms): 3,102 s on 32 vCPUs (Intel Xeon).", "PBEsol transmission in our DFT code (198 atoms): 3,082 s on 32 vCPUs (AMD EPYC).", "LAK transmission in our DFT code (198 atoms): 9,380 s on 32 vCPUs (Intel Xeon)."]}